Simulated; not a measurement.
{"material": "amorphous SiO₂/largely crystalline HfO₂ with an oxide layer of 75% Sr and 25% Ti", "family": "dipole layers between amorphous silica and largely crystalline hafnia", "design": {"dopant": "Ti", "codopant": "Sr", "share": 75}, "added_cations_1e14_per_cm2": {"Sr": 5.44, "Ti": 1.81}, "method": "Learned potentials made this structure. NEP89 quenched the two films, and PET-MAD relaxed them, and then, with every mass set to 25 u, melted the middle of the stack at 5000 K, held it at 3200 K for 4.5 ps, cooled it to 1400 K in 9 ps and then to 100 K, and relaxed it. r²SCAN at 500 eV (PAW, Γ point, dipole correction) then relaxed it for up to 12 steps, towards 0.12 eV/Å. Atoms tagged 0 stayed where the potentials put them, and those tagged 2 moved as one body. The undoped stacks' and crystalline oxides' values were calculated beforehand in the DFT code, with the same PAW files. A threshold shift is the vacuum step of a blank, which is the same stack with a layer of HfO₂, less this stack's.", "check_against_measurements": "This method missed its check: for six elements, differences between mean shifts were 0.32 V off, where 0.25 was allowed and predicting no change gives 0.44. That supports a large change's direction, and not its size. The other quantities are unchecked. Measured with Sr alone, in other stacks: the most negative of five caps of unknown dose (Kirsch et al., Applied Physics Letters, 2008), whose shifts were 0.25 to 0.6 V in size (Sivasubramani et al., VLSI Symposium 2007). Measured with Ti alone, in other stacks: about +0.25 V for 1 nm of its oxide (Maeng et al., Applied Physics Letters 96, 082905, 2010).", "limits": "There is no silicon channel, gate metal or fixed charge, and the layer was put at the interface by hand. The potentials have no explicit long-range electrostatics. PET-MAD's energies favour large dipoles more than r²SCAN's do, so it probably exaggerates differences between layers. The slab's free faces can set its gap. The melt's height is fixed by an assumed volume for each oxide, which the added thickness mostly repeats.", "note": "This is one small glass. Its step scatters from glass to glass by 0.6 to 1.2 V, depending on the layer, so only the mean of many is a prediction. A state's shares are as the DFT code divides it among the atoms, and another division would give other shares.", "zero_of_the_shifts": "The blank only adds HfO₂ to HfO₂, which should shift nothing, yet its vacuum step lies 0.26 ± 0.05 V from that of the stack with no layer, for an unknown cause. So the zero of these shifts is unsure by about that much, and those from the blank were mostly more negative than the measured ones.", "threshold_shift_of_all_cells_V": {"mean": -0.927, "standard_error": 0.08, "cells": 128, "mean_from_the_stack_with_no_layer": -0.662}, "r2SCAN": {"vacuum_step_hafnia_less_silica_eV": -0.061, "slab_gap_eV": 3.27, "highest_filled_state_shares": {"Si": 0.02, "O": 0.94, "Hf": 0.02, "Sr": 0.02, "Ti": 0.0}, "lowest_empty_state_shares": {"Si": 0.02, "O": 0.22, "Hf": 0.0, "Sr": 0.01, "Ti": 0.75}, "threshold_shift_V": -1.805, "largest_force_left_eV_per_angstrom": 0.092, "dopants": {"Sr": {"effective_coordination_number": 4.85, "oxygen_bond_angstrom": 2.504, "share_of_its_oxygens_on_Si": 0.74, "share_of_its_oxygens_on_Hf": 0.39}, "Ti": {"effective_coordination_number": 4.23, "oxygen_bond_angstrom": 1.843, "share_of_its_oxygens_on_Si": 0.5, "share_of_its_oxygens_on_Hf": 0.38}}, "Si_O_Si_bridges": 39, "oxygens_on_one_Si": 18, "O_O_bonds": 0}, "structure_from_the_learned_potentials": {"cell_angstrom": [10.5, 10.5, 29.0], "elements": "Si O O O O Si O Si O O O O O O O O Si O O O O Si Si O Si Si Si Si O O O O O O O O O Si O O O Si Si O O O Si O Si Si Si Si O O Si O O O O O O O Si Si O O Si Si O Si O O O O O O O Hf O O O O O O Hf Hf Hf Hf Hf Hf Hf O O Hf Hf Hf Hf Hf Hf Hf Hf Hf Hf O O O O O Hf O O O Hf O O Hf O O O O O O O O O O O O O Hf O O Hf O O O O O Hf O O O O O Sr O Sr Ti O Sr Ti Sr O Sr O O O O O O Sr O", "tags": "000001100110010111111111100010001000000110111110011101001001010011111110221112121112121112222121111112212212211121221112221222122211222211122112111111111111111111", "positions_angstrom": [[9.438, 1.567, 7.328], [3.667, 6.087, 7.487], [10.252, 8.343, 5.707], [7.912, 2.169, 7.481], [0.241, 3.894, 8.609], [1.602, 1.569, 12.577], [5.371, 0.099, 13.438], [0.986, 3.529, 7.235], [6.335, 0.138, 7.242], [6.945, 5.623, 11.434], [4.35, 2.283, 11.277], [3.45, 8.221, 9.01], [4.907, 9.695, 5.35], [2.276, 0.251, 13.093], [9.073, 8.654, 8.207], [0.796, 5.576, 10.668], [8.0, 9.833, 16.599], [6.903, 2.985, 11.244], [10.214, 8.005, 10.595], [6.194, 0.377, 11.075], [8.992, 0.643, 16.657], [6.32, 6.885, 10.646], [6.708, 10.302, 12.596], [2.357, 7.74, 16.277], [10.146, 4.963, 9.671], [6.342, 1.71, 7.597], [2.511, 9.424, 8.42], [1.383, 8.343, 5.911], [3.729, 4.852, 11.908], [2.467, 2.821, 7.358], [5.47, 8.047, 7.291], [5.261, 2.635, 6.781], [8.284, 4.152, 13.22], [9.355, 0.16, 6.547], [1.267, 4.969, 6.561], [10.402, 2.577, 6.472], [9.43, 6.233, 8.947], [3.481, 10.419, 5.762], [10.253, 1.352, 8.722], [1.719, 10.191, 9.598], [5.445, 6.418, 9.342], [2.72, 5.62, 6.241], [3.759, 3.341, 16.393], [9.127, 4.229, 10.719], [5.823, 1.952, 9.097], [5.129, 7.556, 11.55], [3.968, 3.341, 12.526], [7.583, 8.795, 5.962], [6.082, 9.27, 6.427], [5.84, 1.923, 10.693], [0.664, 7.03, 11.511], [9.051, 7.705, 9.494], [2.229, 6.995, 5.477], [1.377, 1.781, 10.936], [9.071, 9.065, 6.618], [2.196, 9.582, 5.192], [0.036, 1.711, 13.149], [1.453, 8.596, 7.517], [3.56, 4.339, 5.574], [7.547, 7.768, 10.076], [3.37, 10.364, 7.402], [9.905, 0.17, 11.111], [4.518, 7.212, 8.299], [3.714, 2.834, 6.261], [8.007, 0.848, 12.908], [10.496, 6.649, 12.906], [9.573, 0.366, 12.738], [7.783, 4.251, 11.71], [2.208, 7.556, 11.648], [0.489, 0.746, 10.046], [2.386, 2.951, 12.966], [3.457, 1.497, 5.331], [0.353, 9.838, 21.782], [3.858, 2.064, 21.99], [9.091, 3.433, 20.125], [2.466, 2.362, 16.333], [9.141, 0.738, 19.878], [7.356, 0.592, 23.37], [5.557, 3.506, 20.104], [7.352, 9.838, 21.783], [6.839, 10.169, 15.583], [3.743, 6.929, 13.985], [3.782, 3.664, 18.083], [5.604, 6.998, 23.801], [7.395, 4.917, 19.605], [3.856, 0.59, 23.369], [9.12, 2.133, 18.406], [7.295, 10.215, 19.756], [2.08, 7.528, 18.388], [2.104, 8.429, 22.266], [9.105, 3.182, 22.286], [9.103, 4.556, 23.755], [2.106, 1.742, 23.806], [9.184, 7.514, 18.368], [5.605, 8.428, 22.266], [0.407, 10.134, 19.691], [2.054, 2.205, 18.446], [5.61, 2.262, 18.502], [5.592, 7.507, 18.337], [3.823, 4.943, 19.687], [3.858, 10.169, 19.712], [7.354, 5.848, 23.38], [3.854, 5.849, 23.38], [5.7, 8.712, 20.076], [9.104, 6.997, 23.801], [5.603, 9.803, 23.733], [3.825, 6.318, 17.985], [2.102, 4.556, 23.755], [5.606, 3.18, 22.287], [2.104, 6.01, 19.848], [5.576, 6.002, 19.778], [0.296, 3.485, 18.166], [0.354, 5.848, 23.379], [8.973, 8.497, 16.322], [3.852, 4.588, 21.801], [0.355, 0.592, 23.369], [9.091, 8.695, 20.05], [0.48, 1.002, 18.107], [3.888, 8.876, 18.191], [0.353, 4.59, 21.799], [5.604, 4.557, 23.754], [7.355, 4.59, 21.8], [2.099, 8.708, 20.122], [0.355, 2.067, 21.99], [9.107, 9.801, 23.734], [2.103, 6.998, 23.799], [5.568, 0.782, 20.053], [3.855, 7.312, 21.984], [0.354, 7.311, 21.982], [9.105, 8.427, 22.266], [9.122, 5.984, 19.862], [2.112, 0.756, 19.972], [2.106, 3.181, 22.286], [9.106, 1.74, 23.808], [7.354, 7.311, 21.983], [7.356, 2.066, 21.991], [0.341, 6.347, 18.082], [7.235, 1.162, 18.293], [0.328, 4.864, 19.631], [5.607, 1.741, 23.808], [2.106, 9.803, 23.734], [2.131, 3.474, 20.107], [5.282, 7.554, 16.247], [3.85, 9.837, 21.781], [8.548, 7.685, 14.014], [9.942, 9.683, 13.712], [0.549, 10.017, 15.89], [3.755, 6.64, 15.894], [7.434, 3.593, 18.105], [4.546, 10.118, 15.77], [3.701, 6.607, 12.291], [6.896, 2.314, 14.664], [7.32, 9.128, 18.008], [0.196, 4.29, 13.084], [5.026, 3.271, 13.658], [3.577, 4.772, 15.692], [7.406, 6.502, 18.114], [3.891, 1.079, 18.204], [5.185, 2.524, 16.379], [7.277, 8.844, 12.532], [3.822, 9.858, 11.616], [0.452, 8.863, 18.129]]}, "structure_after_r2SCAN": {"cell_angstrom": [10.5, 10.5, 29.0], "elements": "Si O O O O Si O Si O O O O O O O O Si O O O O Si Si O Si Si Si Si O O O O O O O O O Si O O O Si Si O O O Si O Si Si Si Si O O Si O O O O O O O Si Si O O Si Si O Si O O O O O O O Hf O O O O O O Hf Hf Hf Hf Hf Hf Hf O O Hf Hf Hf Hf Hf Hf Hf Hf Hf Hf O O O O O Hf O O O Hf O O Hf O O O O O O O O O O O O O Hf O O Hf O O O O O Hf O O O O O Sr O Sr Ti O Sr Ti Sr O Sr O O O O O O Sr O", "tags": "000001100110010111111111100010001000000110111110011101001001010011111110221112121112121112222121111112212212211121221112221222122211222211122112111111111111111111", "positions_angstrom": [[9.438, 1.567, 7.328], [3.667, 6.087, 7.487], [10.252, 8.343, 5.707], [7.912, 2.169, 7.481], [0.241, 3.894, 8.609], [1.576, 1.725, 12.51], [5.441, 0.139, 13.443], [0.986, 3.529, 7.235], [6.335, 0.138, 7.242], [6.958, 5.647, 11.395], [4.348, 2.378, 11.342], [3.45, 8.221, 9.01], [4.907, 9.695, 5.35], [2.26, 0.475, 13.181], [9.073, 8.654, 8.207], [0.739, 5.557, 10.724], [8.406, 10.371, 16.452], [6.857, 3.017, 11.345], [10.217, 8.006, 10.598], [6.145, 0.415, 11.065], [9.431, 1.141, 16.424], [6.334, 6.895, 10.594], [6.746, 10.347, 12.558], [2.844, 8.402, 16.158], [10.134, 4.954, 9.674], [6.342, 1.71, 7.597], [2.511, 9.424, 8.42], [1.383, 8.343, 5.911], [3.898, 4.952, 12.124], [2.467, 2.821, 7.358], [5.47, 8.047, 7.291], [5.261, 2.635, 6.781], [8.35, 4.247, 13.162], [9.355, 0.16, 6.547], [1.267, 4.969, 6.561], [10.402, 2.577, 6.472], [9.43, 6.233, 8.947], [3.481, 10.419, 5.762], [10.253, 1.352, 8.722], [1.727, 10.195, 9.588], [5.466, 6.391, 9.298], [2.72, 5.62, 6.241], [4.318, 3.911, 16.188], [9.055, 4.173, 10.599], [5.835, 1.996, 9.107], [5.148, 7.628, 11.44], [3.95, 3.391, 12.624], [7.583, 8.795, 5.962], [6.082, 9.27, 6.427], [5.811, 1.972, 10.712], [0.647, 7.027, 11.533], [9.061, 7.705, 9.493], [2.229, 6.995, 5.477], [1.431, 1.813, 10.868], [9.071, 9.065, 6.618], [2.196, 9.582, 5.192], [0.001, 1.849, 13.035], [1.453, 8.596, 7.517], [3.56, 4.339, 5.574], [7.55, 7.793, 10.042], [3.37, 10.364, 7.402], [9.938, 0.201, 11.055], [4.518, 7.212, 8.299], [3.714, 2.834, 6.261], [8.035, 0.911, 12.78], [10.486, 6.717, 12.954], [9.595, 0.455, 12.653], [7.81, 4.286, 11.66], [2.195, 7.543, 11.648], [0.528, 0.769, 10.015], [2.306, 3.135, 12.888], [3.457, 1.497, 5.331], [0.847, 10.485, 21.628], [4.351, 2.712, 21.836], [9.605, 4.06, 19.964], [2.977, 3.0, 16.173], [9.627, 1.372, 19.734], [7.85, 1.239, 23.216], [6.05, 4.152, 19.956], [7.846, 10.485, 21.629], [7.192, 10.647, 15.468], [3.922, 7.49, 13.858], [4.285, 4.273, 17.906], [6.098, 7.646, 23.647], [7.876, 5.545, 19.468], [4.349, 1.238, 23.215], [9.603, 2.755, 18.274], [7.782, 10.842, 19.612], [2.553, 8.15, 18.258], [2.598, 9.076, 22.112], [9.599, 3.83, 22.132], [9.597, 5.204, 23.601], [2.6, 2.389, 23.652], [9.672, 8.113, 18.257], [6.098, 9.076, 22.112], [0.89, 10.776, 19.527], [2.531, 2.83, 18.256], [6.113, 2.883, 18.377], [6.083, 8.114, 18.218], [4.3, 5.547, 19.52], [4.343, 10.8, 19.565], [7.848, 6.496, 23.226], [4.348, 6.496, 23.226], [6.186, 9.338, 19.935], [9.598, 7.645, 23.647], [6.097, 10.45, 23.579], [4.291, 6.926, 17.825], [2.596, 5.204, 23.601], [6.099, 3.828, 22.133], [2.591, 6.642, 19.701], [6.044, 6.636, 19.633], [0.777, 4.121, 17.977], [0.848, 6.495, 23.225], [9.352, 8.993, 16.236], [4.346, 5.236, 21.647], [0.849, 1.239, 23.215], [9.563, 9.336, 19.894], [0.935, 1.632, 17.935], [4.398, 9.476, 18.056], [0.847, 5.237, 21.646], [6.098, 5.204, 23.6], [7.849, 5.238, 21.646], [2.59, 9.354, 19.956], [0.848, 2.714, 21.836], [9.601, 10.448, 23.58], [2.597, 7.645, 23.645], [6.056, 1.416, 19.905], [4.348, 7.96, 21.83], [0.847, 7.959, 21.828], [9.598, 9.075, 22.112], [9.619, 6.608, 19.726], [2.597, 1.396, 19.79], [2.6, 3.828, 22.132], [9.599, 2.388, 23.654], [7.848, 7.959, 21.829], [7.85, 2.714, 21.838], [0.826, 6.95, 17.921], [7.74, 1.773, 18.134], [0.824, 5.478, 19.473], [6.101, 2.388, 23.654], [2.599, 10.451, 23.58], [2.619, 4.107, 19.924], [5.776, 8.093, 16.068], [4.344, 10.484, 21.627], [8.586, 7.918, 14.148], [10.022, 9.798, 13.62], [0.916, 10.324, 15.596], [4.23, 7.231, 15.794], [7.936, 4.214, 17.984], [4.837, 10.642, 15.819], [3.767, 6.738, 12.312], [7.117, 2.507, 14.483], [7.726, 9.732, 17.88], [0.205, 4.424, 13.446], [4.842, 3.137, 13.88], [4.231, 5.374, 15.522], [7.888, 7.1, 17.978], [4.385, 1.676, 18.036], [5.76, 3.141, 16.309], [7.323, 8.892, 12.512], [3.808, 9.872, 11.834], [0.916, 9.466, 17.978]]}, "run_times": ["melt and quench of 2 cells with the learned potential PET-MAD, 64 runs (162 atoms): 2,042 to 5,028 s each on 4 vCPUs (AMD EPYC, Intel Xeon).", "r²SCAN relaxation, 128 runs (162 atoms): 118 to 1,230 s each on 16 vCPUs (AMD EPYC, Intel Xeon).", "HSE06 single point, 4 runs (162 atoms): 370 to 527 s each on 16 vCPUs (AMD EPYC)."]}